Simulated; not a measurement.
{"formula": "Y2Cu4ZnGe3", "space_group": "P-4m2", "property": "electric field gradients and quadrupole couplings", "method": {"name": "r²SCAN", "program": "dft", "known_error": "In our tests on 74 crystals, 83 quadrupole couplings of various elements lay typically 10% from the measured ones, and within 25% four times in five, though small ones can be far off."}, "caution": "Some of these results are doubtful; see the notes after them.", "values": {"sites": null}, "structure": {"cell": {"a": 4.028, "c": 10.188}, "sites": [["Y", "2g", 0, 0.5, 0.245], ["Cu", "1a", 0, 0, 0], ["Cu", "1b", 0.5, 0.5, 0], ["Cu", "2g", 0, 0.5, 0.6353], ["Zn", "1c", 0.5, 0.5, 0.5], ["Ge", "1d", 0, 0, 0.5], ["Ge", "2g", 0, 0.5, 0.8651]], "relaxed_in": "r²SCAN", "starting_structure": "a calculated one from the Alexandria database"}, "ground_state": {"method": "r²SCAN", "program": "dft", "energy_above_hull_meV_per_atom": 18, "magnetic_order": "none"}, "notes_on_the_results": {"notes": ["The gradients are for atoms at rest. Vzz is the tensor's principal value of largest size, in 10²¹ V/m², and η its asymmetry. C_Q is the size of eQVzz/h, for ⁶³Cu, which has spin 3/2 and Q = −220 mb (Stone, IAEA, INDC(NDS)-0833, 2021). A site's number counts its element's sites in the structure's order. None is given as a value, since a gradient at Cu didn't settle.", "At Cu1, Vzz = −0.39 along c and η = 0, so ⁶³Cu has C_Q = 2.10 MHz and its NQR line at 1.05 MHz.", "The gradient at Cu2 didn't settle, since its Vzz of about −0.29 changes by 0.09 on a coarser mesh of k-points.", "At Cu3, Vzz = −0.66 along c (towards a neighbouring Ge) and η = 0.89, so ⁶³Cu has C_Q = 3.54 MHz and its NQR line at 1.99 MHz. A coarser mesh of k-points changes it by 8%.", "By Löwdin's projections, Cu1's d orbitals hold 9.70 electrons, and dxy + dx²−y² − (dxz + dyz)/2 − dz² is +0.03, with z along the axis of Vzz; Cu3's d orbitals hold 9.71 electrons, and dxy + dx²−y² − (dxz + dyz)/2 − dz² is +0.01, with z along the axis of Vzz. These counts move charge from anions to cations, so they compare only between sites with like neighbours, and to about 0.03 electron. A positive imbalance makes Vzz more positive, but uneven p orbitals, which aren't counted, often outweigh it.", "Vzz at other sites: Y +3.85 (with η = 0.85, so of unsure sign), Zn −3.36, Ge1 −5.74, Ge2 +1.42.", "At another element's site that isn't called unsure, a coarser mesh of k-points may change the gradient by up to a quarter, or by 0.04 × 10²¹ V/m² where it is small."]}, "run_times": {"this_property": ["r²SCAN single point with electric field gradients (10 atoms, 2,400 k-points): 39 s on 16 vCPUs (AMD EPYC).", "r²SCAN single point with electric field gradients (10 atoms, 1,152 k-points): 77 s on 4 vCPUs (AMD EPYC).", "r²SCAN single point (10 atoms, 576 k-points): 58 s on 4 vCPUs (AMD EPYC).", "Together these used 19 vCPU-minutes."]}}